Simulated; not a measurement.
{"material": "AlN with Sc on 16.7% of the cation sites, as a (0001) film at -2% biaxial strain", "series": ["AlN with n Sc on cation sites, in a cell of 48 formula units, as a film at -2% strain: the number n changes", "AlN with 8 Sc on cation sites, in a cell of 48 formula units, as a film: the strain changes", "AlN with 8 X on cation sites, in a cell of 48 formula units, as a film at -2% strain: the element X changes"], "method": "Plane-wave PAW DFT in our DFT code, with static nuclei, in a neutral periodic cell of 48 formula units, Al40Sc8N48. Structures were searched with the learned potential PET-MAD, which also proposed the steps, and relaxed on r²SCAN+rVV10's forces at the k-point (¼, ¼, ¼). Values in r²SCAN, PBEsol and LDA are each relaxed again in that functional, on its own lattice, and HSE06's are single points on the r²SCAN+rVV10 structures. Energies, gaps and charges are taken on four k-points that include Γ, after a search for lower electronic states, which also tries spin in the main method, and in the others if the gap is narrow. A gap is between the last filled and the first empty level there, a defect's included. The smooth cutoff is centred at 570 eV, or 510 eV in HSE06. The film is a bulk cell with no surfaces, whose plane is held at this strain from the same composition's stress-free wurtzite phase (positive is tensile). Its height is free. The cations are in one fixed quasi-random arrangement. Coordinations are Hoppe's effective ones, with their weighted bond lengths. The dopants' and vacancies' sites aren't searched again in the reversed state, so it can differ in energy. Uniform reversal is a climbing elastic band on which the columns of atoms along c are held in step. The atoms are otherwise free. A barrier is its top over the starting state. That top wasn't tested for a second unstable direction, so a lower way may lie beside it. The polarisation is half the charge that a reversal moves along c, by Berry phases. Those phases, and the images' and the reversed state's energies, are at (¼, ¼, ¼). The steepest slope is the field along c at which the band's own path would run downhill throughout. Nothing is relaxed in a field, so it only estimates the intrinsic coercive field. Real films switch by nuclei and moving walls, at lower fields. The free path holds no atoms, and its barrier depends on the cell's size. It was searched with PET-MAD, on which its way between the saddles rests. The other methods have only the saddle that is highest in the main one.", "known_errors": ["The checks against measurements give mean differences, for r²SCAN+rVV10 unless another method is named. Our marks were set beforehand. A value's is in brackets, and changes between compositions or stresses have to be within 50% of their size, with 80% going the right way.", "The polarisation, against the remanent one of AlScN, AlBN, AlYN, AlGdN, GaScN and ZnMgO films: 7% off on 15 values (mark 10%); the changes are 37% off; 6 of 6 go the right way. This met our marks.", "The steepest slope of a uniform reversal's energy against its polarisation, in stress-free cells, against alloy films' coercive fields: 4.0 times as large on 9 values (mark 50%). This missed our marks. In clamped AlScN it's 6 times. Films switch by nuclei and moving walls.", "That slope's relative changes, against those of coercive fields: the changes are 39% off; 12 of 14 go the right way. This met our marks.", "Barriers have no measured values. Other dopants weren't checked, nor the effects of vacancies.", "VASP's r²SCAN+rVV10 differs by 1% on 6 barriers (of 228 meV per formula unit on average).", "In undoped crystals, on 24 barriers (of 409 meV per formula unit on average), the differences from the RPA are 3% for r²SCAN+rVV10, 4% for r²SCAN, 8% for PBEsol, 4% for LDA and 2% for HSE06.", "The free path is searched twice, the second time harder, and the lower sound one is kept. ", "Our DFT code warns that the Berry phases' mesh is coarse, but 2×2×4 k-points changed 7 polarisations by 0.2% at most.", "Another quasi-random arrangement of the dopants changed 12 uniform barriers by 4% on average, and 19 meV per formula unit at most."], "starting_state": {"r²SCAN+rVV10": {"a_A": 3.116, "c_A": 5.08, "c_over_a": 1.63, "mean_u": 0.3795, "least_and_most_buckling_of_a_column_A": [0.41, 0.68], "volume_per_cation_site_A3": 21.37, "by_element": {"Al": {"coordination": 4.0, "bond_A": 1.882, "bader_charge_e": 2.5}, "Sc": {"coordination": 4.0, "bond_A": 2.044, "bader_charge_e": 1.87}, "N": {"coordination": 3.9, "bond_A": 1.898, "bader_charge_e": -2.4}}, "mean_stress_in_the_plane_GPa": -8.4}, "gap_eV": {"r²SCAN+rVV10": 4.48, "HSE06": 5.42}}, "uniform_reversal": {"by the layered hexagonal structure": {"motion": "Each buckled layer flattens, and buckles the other way.", "barrier_meV_per_formula_unit": {"r²SCAN+rVV10": 493.4, "r²SCAN": 497.4, "PBEsol": 448.2, "LDA": 455.5, "HSE06": 487.8}, "polarisation_uC_per_cm2": {"r²SCAN+rVV10": 134.5, "r²SCAN": 134.2, "PBEsol": 133.7, "LDA": 135.7}, "steepest_slope_as_a_field_there_and_back_MV_per_cm": {"r²SCAN+rVV10": [39.2, 39.4], "r²SCAN": [39.3, 39.4], "PBEsol": [36.1, 36.2], "LDA": [37.7, 37.8]}, "reversed_state's_energy_meV_per_formula_unit": {"r²SCAN+rVV10": 1.5, "r²SCAN": 1.4, "PBEsol": 1.1, "LDA": 1.2}, "r²SCAN+rVV10": {"anions'_mean_travel_against_the_cations_A": 1.224, "effective_charge_of_an_anion_over_that_travel_e": -2.93, "images": {"charge_switched_uC_per_cm2": [0.0, 7.3, 20.0, 39.6, 66.0, 99.1, 134.7, 170.2, 203.4, 229.7, 249.2, 261.8, 268.9], "energy_meV_per_formula_unit": [0.0, 20.9, 83.0, 184.3, 315.5, 442.0, 493.3, 442.4, 315.2, 184.2, 83.0, 21.6, 1.5], "largest_force_left_eV_per_A": 0.03}}, "top": {"r²SCAN+rVV10": {"a_A": 3.116, "c_A": 4.555, "c_over_a": 1.461, "mean_u": 0.5002, "least_and_most_buckling_of_a_column_A": [-0.01, 0.0], "volume_per_cation_site_A3": 19.15, "by_element": {"Al": {"coordination": 3.2, "bond_A": 1.785, "bader_charge_e": 2.52}, "Sc": {"coordination": 4.1, "bond_A": 1.989, "bader_charge_e": 1.84}, "N": {"coordination": 3.2, "bond_A": 1.805, "bader_charge_e": -2.41}}, "mean_stress_in_the_plane_GPa": -46.1}, "gap_eV": {"r²SCAN+rVV10": 2.48, "HSE06": 3.27}}}}, "lowest_free_path_found": {"search": "PET-MAD relaxed 10 paths, towards 1 reversed state. The one that was kept, by its r²SCAN+rVV10 top, began as the route by the layered hexagonal structure, taken by single columns. It has 21 high summits in PET-MAD, of which r²SCAN+rVV10 refined 1.", "barrier_meV_per_formula_unit": {"r²SCAN+rVV10": 87.0, "r²SCAN": 81.8, "PBEsol": 85.4, "LDA": 89.9, "HSE06": 81.4}, "r²SCAN+rVV10": {"barrier_eV_per_cell": 4.18, "barrier_over_the_lowest_uniform_one": 0.18, "columns_at_the_top": {"under a fifth of the way": 11, "on their way": 1, "over four fifths of the way": 12}}, "top": {"r²SCAN+rVV10": {"a_A": 3.116, "c_A": 5.212, "c_over_a": 1.672, "mean_u": 0.5042, "least_and_most_buckling_of_a_column_A": [-0.74, 0.71], "volume_per_cation_site_A3": 21.92, "by_element": {"Al": {"coordination": 3.9, "bond_A": 1.873, "bader_charge_e": 2.5}, "Sc": {"coordination": 4.0, "bond_A": 2.046, "bader_charge_e": 1.88}, "N": {"coordination": 3.8, "bond_A": 1.89, "bader_charge_e": -2.4}}, "mean_stress_in_the_plane_GPa": -8.6}, "gap_eV": {"r²SCAN+rVV10": 3.97, "HSE06": 4.75}}}, "changes": {"from": "AlN with Sc on 16.7% of the cation sites, as a (0001) film at 0% biaxial strain", "the barrier to uniform reversal by the layered hexagonal structure, in meV per formula unit": {"r²SCAN+rVV10": 163.1, "r²SCAN": 159.9, "PBEsol": 159.7, "LDA": 166.5, "HSE06": 160.6, "methods_agree_on_the_sign": "yes"}, "the barrier on the lowest free path found, in meV per formula unit": {"r²SCAN+rVV10": 9.2, "r²SCAN": 7.1, "PBEsol": 10.4, "LDA": 12.0, "HSE06": 6.8, "methods_agree_on_the_sign": "yes"}, "the polarisation that reverses by the layered hexagonal structure, in μC/cm²": {"r²SCAN+rVV10": 11.0, "r²SCAN": 10.7, "PBEsol": 11.4, "LDA": 11.9, "methods_agree_on_the_sign": "yes"}}, "r²SCAN+rVV10_structure_at_the_top_by_the_layered_hexagonal_structure": {"cell_A": [[9.349, 0.0, 0.0], [0.0, 10.796, 0.0], [0.0, 0.0, 9.109]], "fractional_positions": {"Al": "0.0017 0.0023 0.9689; 0.1635 0.2479 0.9662; 0.9989 0.1644 0.2190; 0.1653 0.4101 0.2185; 0.9941 0.0012 0.4707; 0.1584 0.2473 0.4730; 0.9947 0.1674 0.7208; 0.1599 0.4101 0.7196; 0.0049 0.5009 0.9653; 0.1645 0.7542 0.9684; 0.0042 0.6714 0.2150; 0.1645 0.9234 0.2162; 0.9974 0.5028 0.4747; 0.1604 0.7523 0.4705; 0.9976 0.6662 0.7246; 0.1608 0.9218 0.7227; 0.3293 0.0022 0.9686; 0.4976 0.2487 0.9685; 0.3293 0.1703 0.2179; 0.5009 0.4046 0.2198; 0.5049 0.2447 0.4722; 0.3284 0.1647 0.7217; 0.3320 0.4945 0.9680; 0.4978 0.7493 0.9668; 0.4979 0.9257 0.2198; 0.5035 0.7519 0.4731; 0.5020 0.9217 0.7195; 0.8348 0.2540 0.9701; 0.6666 0.1636 0.2196; 0.6730 0.9993 0.4712; 0.8322 0.2506 0.4702; 0.6714 0.1638 0.7206; 0.8382 0.4183 0.7216; 0.6679 0.5008 0.9692; 0.8373 0.7470 0.9680; 0.8375 0.9190 0.2199; 0.6724 0.5015 0.4715; 0.8361 0.7507 0.4725; 0.6727 0.6716 0.7213; 0.8370 0.9156 0.7201", "Sc": "0.3314 0.0015 0.4703; 0.5085 0.4102 0.7213; 0.3281 0.6628 0.2176; 0.3322 0.4914 0.4687; 0.3306 0.6699 0.7204; 0.6687 0.9990 0.9692; 0.8400 0.4169 0.2194; 0.6669 0.6712 0.2195", "N": "0.9998 0.0029 0.2182; 0.1611 0.2468 0.2156; 0.9954 0.1649 0.4733; 0.1484 0.4085 0.4721; 0.9968 0.0040 0.7216; 0.1622 0.2454 0.7238; 0.9965 0.1675 0.9667; 0.1665 0.4130 0.9667; 0.0185 0.5104 0.2168; 0.1581 0.7621 0.2128; 0.9997 0.6658 0.4740; 0.1512 0.9140 0.4702; 0.0018 0.5008 0.7234; 0.1521 0.7595 0.7263; 0.0021 0.6653 0.9658; 0.1661 0.9205 0.9689; 0.3308 0.0054 0.2210; 0.5001 0.2414 0.2183; 0.3306 0.1829 0.4696; 0.5191 0.4077 0.4739; 0.3305 0.9987 0.7181; 0.5000 0.2305 0.7220; 0.3308 0.1674 0.9701; 0.5006 0.4155 0.9664; 0.3349 0.4794 0.2229; 0.4941 0.7653 0.2183; 0.3316 0.6774 0.4706; 0.5134 0.9147 0.4736; 0.3232 0.4900 0.7148; 0.5130 0.7575 0.7217; 0.3306 0.6624 0.9686; 0.4858 0.9129 0.9659; 0.6689 0.9986 0.2183; 0.8329 0.2384 0.2231; 0.6697 0.1633 0.4705; 0.8352 0.4173 0.4702; 0.6722 0.9991 0.7222; 0.8315 0.2537 0.7173; 0.6682 0.1794 0.9698; 0.8375 0.4195 0.9709; 0.6550 0.4934 0.2138; 0.8469 0.7568 0.2236; 0.6685 0.6666 0.4703; 0.8340 0.9154 0.4705; 0.6828 0.5095 0.7268; 0.8362 0.7518 0.7171; 0.6673 0.6690 0.9705; 0.8480 0.9090 0.9698"}}, "run_times": ["one route's r²SCAN+rVV10 relaxations and elastic bands in our DFT code, with starts and steps from PET-MAD (96 atoms): 528 s on 8 vCPUs (AMD EPYC).", "a search for paths with PET-MAD, and its r²SCAN+rVV10 saddles in our DFT code, 2 runs (96 atoms): 2,247 to 3,795 s each on 16 vCPUs (AMD EPYC, Intel Xeon).", "r²SCAN+rVV10 single points in our DFT code, with a search for lower electronic states and Bader charges (96 atoms): 176 s on 16 vCPUs (AMD EPYC).", "the phases, bands and saddle relaxed again in r²SCAN, in our DFT code, with steps from PET-MAD (96 atoms): 454 s on 8 vCPUs (AMD EPYC).", "r²SCAN single points in our DFT code, with a search for lower electronic states (96 atoms): 84 s on 16 vCPUs (AMD EPYC).", "the phases, bands and saddle relaxed again in PBEsol, in our DFT code, with steps from PET-MAD (96 atoms): 339 s on 8 vCPUs (AMD EPYC).", "PBEsol single points in our DFT code, with a search for lower electronic states (96 atoms): 31 s on 16 vCPUs (AMD EPYC).", "the phases, bands and saddle relaxed again in LDA, in our DFT code, with steps from PET-MAD (96 atoms): 589 s on 8 vCPUs (AMD EPYC).", "LDA single points in our DFT code, with a search for lower electronic states (96 atoms): 24 s on 16 vCPUs (AMD EPYC).", "HSE06 single points in our DFT code, with a search for lower electronic states (96 atoms): 26 s on one H200.", "r²SCAN+rVV10 single points in our DFT code, with a search for lower electronic states and Berry phases (96 atoms): 219 s on 16 vCPUs (Intel Xeon).", "r²SCAN single points in our DFT code, with a search for lower electronic states and Berry phases (96 atoms): 152 s on 16 vCPUs (AMD EPYC).", "PBEsol single points in our DFT code, with a search for lower electronic states and Berry phases (96 atoms): 53 s on 16 vCPUs (AMD EPYC).", "LDA single points in our DFT code, with a search for lower electronic states and Berry phases (96 atoms): 49 s on 16 vCPUs (AMD EPYC)."]}